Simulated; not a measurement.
{"step": "Mo(HN(CH3)2)(N(CH3)2)2(NH)* → Mo(N(CH3)2)2(NH)* + HN(CH3)2*", "face": "β-Mo₂N(001)", "about": "Part of a network of reactions for the thermal atomic layer deposition of Mo2N on itself. The slab was cut from the crystal at rev-vdW-DF2's lattice (a = 4.244, c = 7.987 Å), and is 10.3 Å thick, with its lowest 67% of atoms held and Mo and N outermost. In rev-vdW-DF2 it had the lowest surface energy of 12 endings with the film's own formula, of 8 low-index faces that aren't polar, each in its smallest cell. In rev-vdW-DF2's tests of this slab with Cl, CO and an adatom, a finer k-mesh than the energies' moved an energy of adsorption by up to 0.03 eV (1.3%), a wider cell (where the site was the same) by 0.01 eV (0.4%), and more held layers by 0.01 eV (0.6%), where the percentages are of those energies' mean size. In rev-vdW-DF2 3.5% of the bulk crystal's phonon modes are imaginary, down to 125i cm⁻¹, so it may distort, though this slab didn't. By that functional's static energies this ending would take up more N wherever the film is stable, so a lone fragment here binds to a face that would probably be partly covered. Vibrations are taken on a rigid slab, so by the reduced mass the stretch of a bond to one of its N, other than H's, can be a quarter or more too low. The film is taken to be this form of the crystal, though it may grow in another, or be amorphous.", "method": "Plane-wave PAW DFT in our DFT code. rev-vdW-DF2 made the structures and vibrations, from starts that learned potentials proposed, and r²SCAN+rVV10, optB88-vdW and RPBE are single points on those structures. optB88-vdW is close kin to rev-vdW-DF2, so their agreement shows little, and RPBE has no dispersion, so it binds large fragments too weakly. A star marks what is adsorbed. Each fragment is alone in its cell on a clean face, where a film that grows is crowded and rough. Energies are electronic, with no zero-point energy unless they say so. The slab is Mo108N54, with its lowest 108 atoms held, in a cell of 1.62 nm² by 30 Å, with a dipole correction. Its k-mesh is 2×2 shifted for structures and 2×2 shifted for energies, which are extrapolated from a Gaussian smearing of 0.2 eV. Each energy had a search for lower electronic states. rev-vdW-DF2's also tested for a magnet, and the other methods have spin only where it found one. Wavenumbers are with the slab held still, so by the reduced mass the stretch of a bond to one of its atoms is too low, by up to about half where that atom is much the lighter. Reactants and products are each at their lowest found, and apart, from runs that aren't among those timed here. Atoms count as bonded within 1.22 times the sum of their covalent radii plus 0.1 Å, and hollows of different stacking aren't told apart.", "search": "The learned potential PET-MAD began 18 scans and 40 guesses with the bonds half made, and refined the lowest, which it also tried at 24 other places. Another learned potential climbed from 32 copies of the lowest tops. DFT tried 2 of the lowest paths, and a lower one may exist. Moves between sites and conformers are taken to be faster than the step. One calculator jumped between all these structures, which is the likely cause of any warning on its trajectory's energy.", "known_errors": ["Against 15 barriers of small molecules on Ru, Rh, Ir and NiAl, derived from measurements (three are those of functionals that match molecular beams, one of them RPBE), the mean absolute error was 0.41 eV (46% of the mean size) in rev-vdW-DF2, 0.50 (55%) in r²SCAN+rVV10, 0.35 (39%) in optB88-vdW and 0.16 (18%) in RPBE. On average rev-vdW-DF2 put the 7 from the gas 0.56 eV (77%) too low, the 5 splittings on the surface 0.29 eV (31%) too low and the 3 recombinations 0.28 eV (22%) too high. In rev-vdW-DF2, 29 differences between them of over 0.2 eV (0.87 on average) were 58% off, and 86% had the right sign. So rev-vdW-DF2 missed our pass mark (0.2 eV and 25%, with differences under 50% off and 85% right in sign). RPBE met it. Trends between faces are barely tested. No measured case had a halogen, a precursor or a large ligand, or was on Mo or a silicide.", "In all 26 whole reactions that were checked against tabulated enthalpies (of metal halides, carbonyls and RuO₄), all four methods put the way from the gaseous precursor to the film too far uphill, by a mean 1.6 to 1.9 eV a molecule (47% to 57% of the mean size). Their spread doesn't show this error, and how it's shared among the steps is unknown.", "A random 162 steps were searched again on PET-MAD alone, about three times as hard and from another seed. In rev-vdW-DF2 its top was over 0.1 eV lower (about 14% of a typical barrier) in 24, and that much higher in 11. Only 10 of the lower ones were converged saddles that lead to the products, and those were at most 0.5 eV lower.", "As a test of the program alone, VASP made r²SCAN+rVV10 single points on the same structures for 1099 steps of smaller fragments without spin. Its barriers differed from our DFT code's by a mean 0.004 eV (0.6% of their mean size), and by at most 0.03."], "outcome": "The top is a saddle that was converged on DFT's forces, with a negative curvature along its mode. DFT relaxations from its two sides gave the structures before and after it. Those could stop at 0.05 eV/Å, so either may be a shelf and no true minimum.", "top_above_the_reactants_eV": {"rev-vdW-DF2": 0.87, "r²SCAN+rVV10": 1.1, "optB88-vdW": 0.84, "RPBE": 0.5, "range": "0.60 eV, 73% of their mean size (0.26 eV without RPBE)"}, "reaction_energy_eV": {"rev-vdW-DF2": -0.3, "r²SCAN+rVV10": -0.3, "optB88-vdW": -0.29, "RPBE": -0.25, "range": "0.05 eV, 18% of their mean size (0.01 eV without RPBE)", "signs": "agree"}, "rates": {"about": "By transition-state theory, at kT/h over the highest in free energy of the top and the two sides, with no tunnelling, diffusion or count of equivalent paths. Where two fragments meet, a constant is per site, and is to be multiplied by both coverages. The adsorbate's atoms vibrate harmonically on a rigid slab, with imaginary modes and those under 50 cm⁻¹ raised to that, which understates the entropy of what is loosely bound.", "°C": [200, 300, 400], "forward": {"rev-vdW-DF2_zero_point_change_to_the_top_eV": -0.08, "rev-vdW-DF2_prefactor_over_the_top_at_300_°C_per_s": "1.2e+14", "log10_rate_constant_per_s": {"rev-vdW-DF2": [5.5, 7.1, 8.2], "r²SCAN+rVV10": [3.1, 5.1, 6.5], "optB88-vdW": [5.8, 7.4, 8.4], "RPBE": [9.5, 10.4, 11.0], "range": [6.4, 5.3, 4.5], "range_without_RPBE": [2.7, 2.3, 1.9]}}, "backward": {"rev-vdW-DF2_zero_point_change_to_the_top_eV": -0.04, "rev-vdW-DF2_prefactor_over_the_top_at_300_°C_per_s": "3.3e+13", "log10_rate_constant_per_s": {"rev-vdW-DF2": [1.4, 3.6, 5.1], "r²SCAN+rVV10": [-1.0, 1.6, 3.4], "optB88-vdW": [1.8, 3.9, 5.4], "RPBE": [5.9, 7.3, 8.3], "range": [6.9, 5.7, 4.9], "range_without_RPBE": [2.8, 2.3, 2.0]}}}, "in_rev-vdW-DF2": {"apart": {"Mo(HN(CH3)2)(N(CH3)2)2(NH)*": "Mo to 4 Mo and 1 N; N to 1 Mo (×2); N to 2 Mo", "Mo(N(CH3)2)2(NH)*": "Mo to 4 Mo and 1 N; N to 1 Mo (×2); N to 2 Mo", "HN(CH3)2*": "N to 1 Mo"}, "along_the_path": {"before": {"eV_against_the_top_on_the_structures_mesh": -0.63, "parting_Mo1–N6_Å": 2.31, "bonded": "Mo to 4 Mo; N to 1 Mo (×3)"}, "top": {"eV_against_the_top_on_the_structures_mesh": 0.0, "parting_Mo1–N6_Å": 3.63, "bonded": "Mo to 4 Mo; N to 1 Mo (×3)"}, "after": {"eV_against_the_top_on_the_structures_mesh": -0.11, "parting_Mo1–N6_Å": 4.72, "bonded": "Mo to 4 Mo; N to 1 Mo (×3)"}}, "at_the_top": {"bonds_to_the_slab_Å": {"Mo1–Mo(s)": [2.83, 2.85, 2.87, 2.9], "N16–Mo(s)": [2.19], "N25–Mo(s)": [2.19], "N30–Mo(s)": [1.99]}, "own_bonds_Å": {"C2–N6": 1.46, "N6–C8": 1.46, "Mo1–N16": 2.16, "C12–N16": 1.47, "N16–C17": 1.48, "Mo1–N25": 2.17, "C21–N25": 1.48, "N25–C26": 1.47, "Mo1–N30": 1.87}, "bader_charge_e": -0.75, "bader_charges_e": {"Mo1": 1.09, "C2": 0.34, "N6": -0.98, "C8": 0.34, "C12": 0.3, "N16": -1.1, "C17": 0.3, "C21": 0.29, "N25": -1.1, "C26": 0.3, "N30": -1.11}, "work_function_eV": {"clean": 4.16, "with_it": 3.29}, "d_band_centre_of_the_bonded_atoms_when_clean_eV": -0.31, "largest_move_of_a_slab_atom_Å": 0.14, "wavenumbers_cm-1": "33i 47 51 76 92 96 115 127 138 144 149 169 174 176 190 229 238 265 271 278 290 290 304 317 327 335 398 431 432 446 504 505 510 627 741 787 908 916 918 986 1007 1007 1055 1058 1061 1099 1105 1114 1116 1120 1142 1192 1196 1214 1363 1365 1369 1388 1391 1394 1404 1409 1413 1422 1424 1428 1435 1436 1437 1438 1440 1451 1461 2802 2826 2848 2852 2854 2865 2887 2898 2900 2900 2907 2965 2983 3033 3038 3041 3041 3106 3293 3299", "structure_Å": "Mo1 0.00 0.00 1.80; C2 -3.26 -0.47 4.71; H3 -2.86 0.26 5.43; H4 -4.27 -0.78 5.06; H5 -2.60 -1.35 4.73; N6 -3.27 0.13 3.38; H7 -3.54 -0.56 2.67; C8 -4.22 1.24 3.32; H9 -3.89 2.05 3.99; H10 -5.25 0.95 3.59; H11 -4.26 1.64 2.29; C12 -1.25 2.71 2.68; H13 -1.21 2.56 3.78; H14 -1.32 3.80 2.49; H15 -2.15 2.23 2.30; N16 -0.05 2.15 2.04; C17 1.11 2.78 2.70; H18 2.05 2.41 2.27; H19 1.06 3.88 2.58; H20 1.10 2.56 3.79; C21 1.06 -2.80 2.71; H22 0.99 -3.90 2.58; H23 2.00 -2.45 2.28; H24 1.05 -2.59 3.79; N25 -0.10 -2.16 2.04; C26 -1.30 -2.72 2.66; H27 -1.41 -3.80 2.39; H28 -1.23 -2.67 3.76; H29 -2.20 -2.20 2.32; N30 1.87 -0.02 1.77; H31 2.50 -0.02 2.58; Mo(s) 2.05 -0.02 -0.21; Mo(s) -2.03 -0.02 -0.27; Mo(s) -0.06 2.05 -0.15; Mo(s) -0.07 -2.07 -0.15"}}, "notes": ["Whatever has over nine atoms other than H is in a wider cell than the rest. Each energy is taken against its own cell's clean slab."], "run_times": ["a search for a fragment's poses with the learned potential PET-MAD (193 atoms): 2,916 s on 16 vCPUs (Intel Xeon).", "a search for a step's saddles with the learned potential PET-MAD (193 atoms): 3,085 s on 16 vCPUs (Intel Xeon).", "rev-vdW-DF2 search for a saddle and its ends in our DFT code, with the learned potential PET-MAD choosing the steps, 2 runs (193 atoms): 1,228 to 6,938 s each on 16 vCPUs (Intel Xeon).", "rev-vdW-DF2 relaxation of a slab in our DFT code (162 atoms): 446 s on 16 vCPUs (Intel Xeon).", "rev-vdW-DF2 single point on a slab in our DFT code, with a search for lower electronic states, 3 runs (162 to 193 atoms): 199 to 761 s each on 16 vCPUs (AMD EPYC, Intel Xeon).", "r²SCAN+rVV10 single point on a slab in our DFT code, with a search for lower electronic states, 2 runs (162 to 193 atoms): 395 to 519 s each on 16 vCPUs (AMD EPYC, Intel Xeon).", "optB88-vdW single point on a slab in our DFT code, with a search for lower electronic states, 2 runs (162 to 193 atoms): 107 to 121 s each on 16 vCPUs (AMD EPYC).", "RPBE single point on a slab in our DFT code, with a search for lower electronic states, 2 runs (162 to 193 atoms): 94 to 101 s each on 16 vCPUs (AMD EPYC, Intel Xeon).", "searches for saddles and their ends with a learned potential, and not DFT (193 atoms): 41 s on one shared H100.", "rev-vdW-DF2 force constants of an adsorbate by finite differences in our DFT code, 6 runs (193 atoms): 1,958 to 7,414 s each on 16 vCPUs (AMD EPYC, Intel Xeon)."]}